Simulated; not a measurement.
{"formula": "Ag7TaS6", "space_group": "Cm", "property": "band gap", "method": {"name": "HSE06, without phonons or spin–orbit coupling, but for the values that name the coupling", "program": "dft", "known_error": "In our tests on nine compounds of Cu with an early transition metal, HSE06 was usually too wide, by 0.3 eV on average, and in two such oxides of Ag it was within 0.25."}, "notes": ["The change that spin–orbit coupling makes to the gap is from HSE06 made self-consistent with it.", "Coordinates of k are in the reciprocal axes of the conventional cell."], "values": {"band_gap_eV": 1.66, "gap_type": "indirect", "valence_top_at": "zone-boundary point k = (0, 0, 0.5)", "conduction_bottom_at": "Γ", "least_direct_gap_eV": 2.08, "least_direct_gap_at": "Γ", "band_gap_with_spin_orbit_eV": 1.65, "least_direct_gap_with_spin_orbit_eV": 2.07}, "structure": {"cell": {"a": 13.095, "b": 7.384, "c": 7.445, "beta": 123.95}, "sites": [["Ag", "2a", 0, 0, 0], ["Ag", "4b", 0.0056, 0.2128, 0.3476], ["Ag", "4b", 0.15, 0.229, 0.8119], ["Ag", "4b", 0.2907, 0.2917, 0.6239], ["Ta", "2a", 0.52, 0, 0.0675], ["S", "2a", 0.382, 0, 0.1656], ["S", "2a", 0.4154, 0, 0.699], ["S", "2a", 0.7799, 0, 0.8889], ["S", "2a", 0.9891, 0, 0.5936], ["S", "4b", 0.1535, 0.2569, 0.2059]], "relaxed_in": "r²SCAN", "starting_structure": "a calculated one from the Alexandria database"}, "ground_state": {"method": "r²SCAN", "program": "dft", "energy_above_hull_meV_per_atom": 16, "band_gap_eV": 1.05, "band_gap_with_spin_orbit_eV": 1.04, "magnetic_order": "none"}, "notes_on_the_results": {"notes": ["The remaining notes are on the crystal's structure and ground state.", "The crystal's relaxation began in space group P1 with 14 atoms in the primitive cell, and ended within 0.03 Å of the higher symmetry of space group Cm.", "Another structure of this formula, one from the Materials Project in space group Pc, lies 8 meV per atom below the crystal."]}, "run_times": {"this_property": ["HSE06 single point with band energies (14 atoms, 60 k-points, bands at 6 k-points): 2.5 min on 32 vCPUs (Intel Xeon).", "HSE06 single point with band energies (14 atoms, 3×3×3 k-mesh, bands at 2 k-points): 22 s on 16 vCPUs (AMD EPYC).", "HSE06+SOC single point with band energies (14 atoms, 3×3×3 k-mesh, bands at 2 k-points): 7.4 min on 32 vCPUs (Intel Xeon).", "Together these used 5.4 vCPU-hours."]}}